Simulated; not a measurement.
{"step": "RuH* → Ru* + H*", "face": "RuAl(110)", "about": "Part of a network of reactions for the thermal atomic layer deposition of RuAl on itself. The slab was cut from the crystal at rev-vdW-DF2's lattice (a = 2.993 Å), and is 6.3 Å thick, with its lowest 50% of atoms held and Al and Ru outermost. In rev-vdW-DF2 its surface energy is 42% above that of the lowest face that was tried, (100), at chemical potentials midway between those of the film's equilibria with its two neighbouring solids. In rev-vdW-DF2's tests of this slab with Cl, CO and an adatom, a finer k-mesh than the energies' moved an energy of adsorption by up to 0.007 eV (0.4%), a wider cell (where the site was the same) by 0.01 eV (0.6%), and more held layers by 0.05 eV (2.7%), where the percentages are of those energies' mean size. The clean slab has no moment in rev-vdW-DF2, but r²SCAN+rVV10 has a magnetic state that is 1 meV an atom lower, which isn't used.", "method": "Plane-wave PAW DFT in our DFT code. rev-vdW-DF2 made the structures and vibrations, from starts that learned potentials proposed, and r²SCAN+rVV10, optB88-vdW and RPBE are single points on those structures. optB88-vdW is close kin to rev-vdW-DF2, so their agreement shows little, and RPBE has no dispersion, so it binds large fragments too weakly. A star marks what is adsorbed. Each fragment is alone in its cell on a clean face, where a film that grows is crowded and rough. Energies are electronic, with no zero-point energy unless they say so. The slab is Al32Ru32, with its lowest 32 atoms held, in a cell of 1.01 nm² by 22.5 Å, with a dipole correction. Its k-mesh is 2×2 shifted for structures and 3×3 for energies, which are extrapolated from a Gaussian smearing of 0.2 eV. Each energy had a search for lower electronic states. rev-vdW-DF2's also tested for a magnet, and the other methods have spin only where it found one. Wavenumbers are with the slab held still, so by the reduced mass the stretch of a bond to one of its atoms is too low, by up to about half where that atom is much the lighter. Reactants and products are each at their lowest found, and apart, from runs that aren't among those timed here. Atoms count as bonded within 1.22 times the sum of their covalent radii plus 0.1 Å, and hollows of different stacking aren't told apart.", "search": "The learned potential PET-MAD began 18 scans and 40 guesses with the bonds half made, and refined the lowest, which it also tried at 24 other places. Another learned potential climbed from 32 copies of the lowest tops. DFT tried 2 of the lowest paths, and a lower one may exist. Moves between sites and conformers are taken to be faster than the step. One calculator jumped between all these structures, which is the likely cause of any warning on its trajectory's energy.", "known_errors": ["Against 15 barriers of small molecules on Ru, Rh, Ir and NiAl, derived from measurements (three are those of functionals that match molecular beams, one of them RPBE), the mean absolute error was 0.41 eV (46% of the mean size) in rev-vdW-DF2, 0.50 (55%) in r²SCAN+rVV10, 0.35 (39%) in optB88-vdW and 0.16 (18%) in RPBE. On average rev-vdW-DF2 put the 7 from the gas 0.56 eV (77%) too low, the 5 splittings on the surface 0.29 eV (31%) too low and the 3 recombinations 0.28 eV (22%) too high. In rev-vdW-DF2, 29 differences between them of over 0.2 eV (0.87 on average) were 58% off, and 86% had the right sign. So rev-vdW-DF2 missed our pass mark (0.2 eV and 25%, with differences under 50% off and 85% right in sign). RPBE met it. Trends between faces are barely tested. No measured case had a halogen, a precursor or a large ligand, or was on Mo or a silicide.", "In all 26 whole reactions that were checked against tabulated enthalpies (of metal halides, carbonyls and RuO₄), all four methods put the way from the gaseous precursor to the film too far uphill, by a mean 1.6 to 1.9 eV a molecule (47% to 57% of the mean size). Their spread doesn't show this error, and how it's shared among the steps is unknown.", "A random 162 steps were searched again on PET-MAD alone, about three times as hard and from another seed. In rev-vdW-DF2 its top was over 0.1 eV lower (about 14% of a typical barrier) in 24, and that much higher in 11. Only 10 of the lower ones were converged saddles that lead to the products, and those were at most 0.5 eV lower.", "As a test of the program alone, VASP made r²SCAN+rVV10 single points on the same structures for 1099 steps of smaller fragments without spin. Its barriers differed from our DFT code's by a mean 0.004 eV (0.6% of their mean size), and by at most 0.03."], "outcome": "The top is a saddle that was converged on DFT's forces, with a negative curvature along its mode. DFT relaxations from its two sides gave the structures before and after it. Those could stop at 0.05 eV/Å, so either may be a shelf and no true minimum.", "top_above_the_reactants_eV": {"rev-vdW-DF2": -0.01, "r²SCAN+rVV10": 0.04, "optB88-vdW": 0.02, "RPBE": 0.13, "range": "0.14 eV, of values near zero (0.05 eV without RPBE)"}, "reaction_energy_eV": {"rev-vdW-DF2": -0.38, "r²SCAN+rVV10": -0.4, "optB88-vdW": -0.34, "RPBE": -0.31, "range": "0.09 eV, 25% of their mean size (0.06 eV without RPBE)", "signs": "agree"}, "rates": {"about": "By transition-state theory, at kT/h over the highest in free energy of the top and the two sides, with no tunnelling, diffusion or count of equivalent paths. Where two fragments meet, a constant is per site, and is to be multiplied by both coverages. The adsorbate's atoms vibrate harmonically on a rigid slab, with imaginary modes and those under 50 cm⁻¹ raised to that, which understates the entropy of what is loosely bound.", "°C": [200, 300, 400], "forward": {"rev-vdW-DF2_zero_point_change_to_the_top_eV": -0.04, "rev-vdW-DF2_prefactor_over_the_top_at_300_°C_per_s": "7.2e+12", "log10_rate_constant_per_s": {"rev-vdW-DF2": [13.0, 13.1, 13.1], "r²SCAN+rVV10": [12.7, 12.8, 12.8], "optB88-vdW": [13.0, 13.0, 13.0], "RPBE": [11.8, 12.0, 12.2], "range": [1.2, 1.1, 0.9], "range_without_RPBE": [0.3, 0.3, 0.3]}}, "backward": {"rev-vdW-DF2_zero_point_change_to_the_top_eV": -0.04, "rev-vdW-DF2_prefactor_over_the_top_at_300_°C_per_s": "1.2e+13", "log10_rate_constant_per_s": {"rev-vdW-DF2": [9.2, 10.0, 10.6], "r²SCAN+rVV10": [8.7, 9.6, 10.1], "optB88-vdW": [9.6, 10.3, 10.7], "RPBE": [8.8, 9.6, 10.2], "range": [0.9, 0.7, 0.6], "range_without_RPBE": [0.9, 0.7, 0.6]}}}, "in_rev-vdW-DF2": {"apart": {"RuH*": "Ru to 2 Al and 2 Ru", "Ru*": "Ru to 2 Al and 2 Ru", "H*": "H to 2 Ru"}, "along_the_path": {"before": {"eV_against_the_top_on_the_structures_mesh": -0.03, "parting_Ru1–H2_Å": 2.0, "bonded": "Ru to 2 Al and 2 Ru; H to 1 Ru"}, "top": {"eV_against_the_top_on_the_structures_mesh": 0.0, "parting_Ru1–H2_Å": 2.48, "bonded": "Ru to 2 Al and 2 Ru; H to 1 Ru"}, "after": {"eV_against_the_top_on_the_structures_mesh": -0.15, "parting_Ru1–H2_Å": 3.21, "bonded": "Ru to 2 Al and 2 Ru; H to 2 Ru"}}, "at_the_top": {"bonds_to_the_slab_Å": {"Ru1–Ru(s)": [2.29, 2.38], "Ru1–Al(s)": [2.54, 2.54], "H2–Ru(s)": [1.67]}, "bader_charge_e": -0.98, "bader_charges_e": {"Ru1": -0.77, "H2": -0.2}, "work_function_eV": {"clean": 4.91, "with_it": 4.79}, "d_band_centre_of_the_bonded_atoms_when_clean_eV": -0.83, "largest_move_of_a_slab_atom_Å": 0.33, "wavenumbers_cm-1": "312i 108 161 193 265 1692", "structure_Å": "Ru1 0.00 0.00 1.47; H2 -1.42 -2.03 1.59; Al(s) 1.67 -1.29 0.05; Al(s) -1.77 1.14 0.05; Ru(s) 1.00 1.41 -0.04; Ru(s) -1.09 -1.55 0.02"}}, "run_times": ["a search for a fragment's poses with the learned potential PET-MAD (66 atoms): 82 s on 16 vCPUs (AMD EPYC).", "a search for a step's saddles with the learned potential PET-MAD (66 atoms): 342 s on 16 vCPUs (AMD EPYC).", "rev-vdW-DF2 search for a saddle and its ends in our DFT code, with the learned potential PET-MAD choosing the steps (66 atoms): 526 s on 16 vCPUs (Intel Xeon).", "rev-vdW-DF2 relaxation of a slab in our DFT code (64 atoms): 22 s on 16 vCPUs (AMD EPYC).", "rev-vdW-DF2 single point on a slab in our DFT code, with a search for lower electronic states, 3 runs (64 to 66 atoms): 40 to 566 s each on 16 vCPUs (AMD EPYC, Intel Xeon).", "r²SCAN+rVV10 single point on a slab in our DFT code, with a search for lower electronic states, 2 runs (64 to 66 atoms): 60 to 181 s each on 16 vCPUs (AMD EPYC, Intel Xeon).", "optB88-vdW single point on a slab in our DFT code, with a search for lower electronic states, 2 runs (64 to 66 atoms): 23 to 61 s each on 16 vCPUs (AMD EPYC, Intel Xeon).", "RPBE single point on a slab in our DFT code, with a search for lower electronic states, 2 runs (64 to 66 atoms): 21 to 22 s each on 16 vCPUs (AMD EPYC, Intel Xeon).", "searches for saddles and their ends with a learned potential, and not DFT (66 atoms): 16 s on one shared H100.", "rev-vdW-DF2 force constants of an adsorbate by finite differences in our DFT code (66 atoms): 288 s on 16 vCPUs (Intel Xeon)."]}